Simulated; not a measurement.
{"formula": "CsZnScTe3", "space_group": "Cmcm", "property": "spin–orbit splittings at the band edges", "method": {"name": "r²SCAN with spin–orbit coupling", "program": "dft", "known_error": "In our tests on 11 semiconductors with no atom heavier than tellurium, r²SCAN's split-off energies were typically 5% under the measured ones (in Carrier and Wei, arXiv:cond-mat/0403409), while its gaps are usually too narrow, and its spin splittings have had only one test against measurement (Sakano et al., arXiv:1205.3005)."}, "notes": ["The bands, and so the gap, were made self-consistent with spin–orbit coupling, with no atom moved.", "The crystal has an inversion, which with time reversal keeps every level twofold, so no band's spins are split.", "The remaining notes are on the crystal's structure and ground state.", "The gap in r²SCAN+rVV10 is typically 20 to 30% too narrow, by our tests.", "With spin–orbit coupling a gap in r²SCAN+rVV10 is usually too narrow, so it needn't be nearer the real one than the gap without."], "structure": {"cell": {"a": 4.257, "b": 16.747, "c": 11.245}, "sites": [["Cs", "4c", 0, 0.2525, 0.25], ["Zn", "4c", 0, 0.539, 0.25], ["Sc", "4a", 0, 0, 0], ["Te", "4c", 0, 0.9415, 0.25], ["Te", "8f", 0, 0.3822, 0.5491]], "relaxed_in": "r²SCAN+rVV10", "starting_structure": "a calculated one, made by putting other elements into a structure from the Materials Project or the Crystallography Open Database and relaxing it with the learned potential PET-OMat"}, "values": {"r²SCAN_gap_without_the_coupling_eV": 1.25, "r²SCAN_gap_with_the_coupling_eV": 1.02, "valence_top_at": "Γ", "conduction_bottom_at": "Γ", "valence_spin_splitting_meV": 0, "valence_spin_splitting_coefficient_α_eV_Å": 0, "conduction_spin_splitting_meV": 0, "conduction_spin_splitting_coefficient_α_eV_Å": 0}, "ground_state": {"method": "r²SCAN+rVV10", "program": "dft", "energy_above_hull_meV_per_atom": 0, "magnetic_order": "none"}, "notes_on_the_results": {"notes": ["Without the coupling, neither edge is a threefold level that lies clear of the other bands, so no split-off energy is given."]}, "run_times": {"this_property": ["r²SCAN single point, 2 runs (12 atoms): 8 s (24 k-points) and 20 s (120 k-points) on 4 vCPUs.", "r²SCAN single point with band energies, 2 runs (12 atoms, 24 k-points): 15 s (bands at 8 k-points) and 38 s (bands at 49 k-points) on 4 vCPUs (Intel Xeon).", "r²SCAN+SOC single point with band energies (12 atoms, 24 k-points, with a search for the band edges over many further k-points): 29 s on 16 vCPUs (Intel Xeon).", "Together these used 13 vCPU-minutes."]}}